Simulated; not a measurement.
{"material": "P2₁/m MoTe₂(001) on I4/mcm Hf₂Si(211)", "family": "joints between two conductors", "design": {"substrate": "Hf2Si", "film": "MoTe2 P2_1/m", "fit": 1}, "method": "One abrupt interface between two stoichiometric slabs in vacuum, at 0 K, with the film strained to the substrate. Indices are on the axes of each space group's standard setting. Each crystal was relaxed beforehand in r²SCAN+rVV10 in VASP. The learned potential PET-MAD ranked its faces and endings, and with D3 chose the arrangement, and but for magnetic metals and some other magnets set the film's thinning and inner displacements and each slab's far face, which DFT holds as they are. r²SCAN+rVV10 in our DFT code (PAW, 480 eV, dipole correction) relaxed up to 6 Å on each side of the interface, and the same atoms of each slab alone, for up to three pairs of endings. The values are those of the pair with the highest work of separation less the cost of its two cuts, which is the potential's less what the bare slabs gain in DFT.", "check_against_measurements": {"summary": "The works were compared with published values for 30 pairs. The 6 pairs of solid elements, whose values rest on estimated surface energies, were 0.27 J/m² off (root mean square), but the 24 of a metal on a carbide, nitride or boride, mostly measured as liquid drops and then raised by 28% (the median by which the solid metals' calculated surface energies exceed their liquids' measured surface tensions), were 1.3 J/m² too high on average, and their differences hardly beat predicting none (1.15 against 1.26 J/m²). The work functions of 41 faces, nearly all of elements, were 0.31 eV off, and 0.11 eV too low on average. Works between other compounds, and the distance, are unchecked. About a fifth of the library was added after this comparison: most of its magnets, ordered alloys and semimetals, every crystal of over 24 atoms, and those with Pr, Nd or a noble gas.", "properties": {"work of separation": {"bar": "missed, with an error in a change of 1.18 J/m², against a bar of 0.45 and 1.44 for predicting no change", "least_change_taken_as_resolved": "1.45 J/m²"}, "contact potential": {"bar": "missed, with an error in a change of 0.41 eV, against a bar of 0.30 and 0.82 for predicting no change", "least_change_taken_as_resolved": "0.45 eV"}}}, "warnings": ["Nothing tests how far the two crystals would react in time, or whether this interface could be grown. Other faces, endings or oxygen contents can give very different values."], "caution": "Some of these results are doubtful; see the notes after them.", "substrate": {"formula": "Hf2Si", "space_group": "I4/mcm", "lattice_lengths_A": [6.538, 6.538, 5.157], "face": "(211)", "cells_in_the_ending": 1, "outer_planes_before_relaxing": "HfSi, Hf₂ at 0.6 Å, HfSi at 1.2 Å, HfSi at 2.7 Å", "on_the_relaxed_bare_face": "each element's outermost atom lies at a depth of 0.0 Å for Si and 0.4 Å for Hf", "bare_work_function_eV": 4.23}, "film": {"formula": "MoTe2", "space_group": "P2_1/m", "lattice_lengths_A": [6.331, 3.497, 14.167], "face": "(001)", "cells_in_the_ending": 1, "outer_planes_before_relaxing": "Te, Te at 0.6 Å, Mo₂ at 2.1 Å", "on_the_relaxed_bare_face": "each element's outermost atom lies at a depth of 0.0 Å for Te and 1.9 Å for Mo", "note": "The lattice lengths are the unstrained crystal's, and the bare levels the strained film's.", "bare_work_function_eV": 4.81}, "fit": "6 cells of MoTe₂(001) on 3 of Hf₂Si(211), with [010] along [1-31], in 130.0 Å² and 162 atoms; the film is strained by +2.2% and −4.3% in the plane and +1.9% along its normal", "values": {"work_of_separation_J_per_m2": 1.25, "shortest_distance_across_A": 2.7, "contact_potential_eV": 0.58}, "standard_errors": {"contact_potential_eV": 0.01}, "definitions": {"work_of_separation_J_per_m2": "The energy to part the interface into two relaxed slabs, with the film still strained.", "shortest_distance_across_A": "The shortest distance between an atom of the substrate and one of the film.", "contact_potential_eV": "The film's work function less the substrate's, on the bare faces that join.", "standard_errors": "Rough allowances for tied endings, a field in a slab, charge in r²SCAN's bands or a semimetal's gap on the k-mesh. They aren't statistical, and leave out the method's own error."}, "search": ["the learned potential PET-MAD, with D3's dispersion, relaxed 32 placings of 2 pairs of endings, and has a work of separation of 1.52 J/m² for this one", "Hf₂Si ends, before relaxing and in one cell of its face, in HfSi, Hf₂ at 0.6 Å, HfSi at 1.2 Å, HfSi at 2.7 Å", "MoTe₂ ends, before relaxing and in one cell of its face, in Te, Te at 0.6 Å, Mo₂ at 2.1 Å"], "other_endings": ["in the same DFT with MoTe₂ ending in another arrangement of the same planes, which ranks 0.02 J/m² behind: contact potential +0.57 eV and work of separation 1.25 J/m², with a bare work function of 4.80 eV for MoTe₂ and Te–Si nearest across (its joined cell's furthest atom, of Te, moved 0.42 Å)", "another pair of endings ties with the first, in this ranking or in the potential's alone, so its values could have come first"], "bonding": "shortest distance across 2.70 Å (Te–Si, the film's atom first); contacts within 1.17 times their covalent radii and 0.7 Å of both atoms' shortest: Te–Si 2.3 per nm² at 2.70–2.81 Å, Te–Hf 16.2 per nm² at 2.81–3.53 Å", "structure": {"cell_A": [[-6.819, 8.186, 0.0], [-9.061, -8.186, 0.0], [0.0, 0.0, 38.4]], "symbols": "Si Hf Hf Hf Hf Si Si Hf Hf Hf Hf Si Si Hf Hf Hf Hf Si Si Hf Hf Hf Hf Si Si Hf Hf Hf Hf Si Si Hf Hf Hf Hf Si Si Hf Hf Hf Hf Si Si Hf Hf Hf Hf Si Si Hf Hf Hf Hf Si Si Hf Hf Hf Hf Si Si Hf Hf Hf Hf Si Si Hf Hf Hf Hf Si Si Hf Hf Hf Hf Si Si Hf Hf Hf Hf Si Si Hf Hf Hf Hf Si Te Te Mo Mo Te Te Te Te Mo Mo Te Te Te Te Mo Mo Te Te Te Te Mo Mo Te Te Te Te Mo Mo Te Te Te Te Mo Mo Te Te Te Te Mo Mo Te Te Te Te Mo Mo Te Te Te Te Mo Mo Te Te Te Te Mo Mo Te Te Te Te Mo Mo Te Te Te Te Mo Mo Te Te", "substrate_atoms": 90, "positions_from_the_learned_potential_A": [[-2.07, -0.58, 6.94], [-10.14, 3.17, 7.31], [-7.59, 5.22, 7.58], [-4.77, -0.08, 7.66], [-7.55, 1.97, 8.01], [-3.39, -2.4, 8.13], [-6.2, 3.88, 9.52], [-2.02, -0.57, 9.74], [-10.09, 1.55, 10.05], [-8.85, 4.38, 10.18], [-4.78, -1.71, 10.5], [-7.44, 2.04, 10.78], [-8.7, 0.18, 12.04], [-6.06, 3.92, 12.28], [-8.84, 6.02, 12.6], [-6.06, 0.67, 12.76], [-8.83, 2.76, 13.08], [-4.67, -1.68, 13.31], [-7.45, 4.64, 14.57], [-8.61, 0.22, 14.85], [-6.07, 2.3, 15.17], [-10.1, 5.13, 15.3], [-7.57, 7.24, 15.59], [-8.69, 2.79, 15.89], [-9.97, 0.95, 17.19], [-7.3, 4.74, 17.27], [-3.3, -1.4, 17.64], [-7.34, 1.43, 17.96], [-10.09, 3.55, 18.12], [-7.48, 7.26, 18.4], [-12.66, -0.58, 6.94], [-4.85, 3.17, 7.31], [-11.35, -2.96, 7.58], [-15.36, -0.08, 7.66], [-2.26, 1.97, 8.01], [-4.91, 5.79, 8.13], [-9.97, -4.3, 9.52], [-12.6, -0.57, 9.74], [-4.8, 1.55, 10.05], [-12.62, -3.8, 10.18], [-6.3, 6.47, 10.5], [-2.15, 2.04, 10.78], [-3.41, 0.18, 12.04], [-9.83, -4.26, 12.28], [-12.61, -2.17, 12.6], [-0.76, 0.67, 12.76], [-3.54, 2.76, 13.08], [-6.19, 6.5, 13.31], [-11.21, -3.54, 14.59], [-3.28, 0.21, 14.81], [-9.82, -5.9, 15.17], [-4.81, 5.14, 15.31], [-11.36, -0.92, 15.56], [-3.4, 2.78, 15.85], [-4.67, 0.89, 17.09], [-11.2, -3.48, 17.35], [-13.84, -1.45, 17.74], [-2.05, 1.46, 17.88], [-4.78, 3.44, 18.09], [-11.21, -0.85, 18.18], [-7.36, -0.58, 6.94], [-8.61, -5.02, 7.31], [-6.06, -2.96, 7.58], [-10.07, -0.08, 7.66], [-12.85, 1.97, 8.01], [-8.68, -2.4, 8.13], [-11.49, 3.88, 9.52], [-7.31, -0.57, 9.74], [-8.57, -6.64, 10.05], [-7.32, -3.8, 10.18], [-10.07, -1.71, 10.5], [-12.74, 2.04, 10.78], [-14.0, 0.18, 12.04], [-11.36, 3.92, 12.28], [-7.31, -2.17, 12.6], [-11.35, 0.67, 12.76], [-7.3, -5.43, 13.08], [-9.96, -1.68, 13.31], [-5.94, -3.54, 14.59], [-13.9, 0.22, 14.83], [-11.36, 2.3, 15.19], [-8.59, -3.01, 15.38], [-6.07, -0.91, 15.54], [-7.16, -5.4, 15.85], [-8.45, -7.34, 17.2], [-5.88, -3.47, 17.36], [-8.6, -1.42, 17.97], [-12.62, 1.58, 17.94], [-8.59, -4.71, 17.99], [-5.96, -0.93, 18.18], [-1.46, -0.25, 31.46], [-4.85, -0.92, 30.93], [-3.08, 0.72, 29.5], [-4.85, -3.22, 29.3], [-3.07, -1.58, 27.89], [-1.93, 1.85, 27.34], [-3.91, 0.14, 24.49], [-9.53, -7.26, 23.93], [-2.36, -0.65, 22.5], [-5.08, -0.86, 22.26], [-2.15, 1.51, 20.86], [-3.37, -1.97, 20.4], [-5.99, -4.35, 31.46], [-9.38, -5.02, 30.93], [-7.61, -3.37, 29.5], [-9.38, -7.31, 29.3], [-7.6, -5.68, 27.89], [-6.46, -2.24, 27.34], [-8.16, -3.85, 24.21], [-4.76, -3.27, 23.69], [-6.5, -5.02, 22.39], [-9.38, -5.04, 22.17], [-6.67, -2.66, 20.82], [-7.73, -6.11, 20.28], [-3.73, 2.48, 31.46], [-7.12, 1.81, 30.93], [-5.35, 3.45, 29.5], [-7.12, -0.49, 29.3], [-5.35, 1.14, 27.89], [-4.2, 4.58, 27.34], [-6.09, 2.81, 24.39], [-11.6, -4.67, 23.89], [-4.4, 1.92, 22.5], [-7.23, 1.74, 22.16], [-4.36, 4.17, 20.86], [-5.5, 0.88, 20.25], [-8.26, -1.62, 31.46], [-11.65, -2.29, 30.93], [-9.88, -0.64, 29.5], [-11.65, -4.58, 29.3], [-9.88, -2.95, 27.89], [-8.74, 0.49, 27.34], [-10.56, -1.24, 24.34], [-7.25, -0.48, 23.85], [-8.98, -2.04, 22.29], [-11.59, -2.53, 22.24], [-8.96, 0.13, 20.63], [-10.1, -3.33, 20.12], [-6.01, 5.2, 31.46], [-9.39, 4.53, 30.93], [-7.62, 6.18, 29.5], [-9.39, 2.24, 29.3], [-7.62, 3.87, 27.89], [-6.48, 7.31, 27.34], [-8.29, 5.59, 24.22], [-13.91, -1.96, 23.77], [-6.59, 4.45, 22.37], [-9.32, 4.28, 22.1], [-6.86, 6.95, 21.16], [-7.69, 3.62, 19.93], [-10.54, 1.11, 31.46], [-13.92, 0.44, 30.93], [-12.15, 2.08, 29.5], [-13.92, -1.85, 29.3], [-12.15, -0.22, 27.89], [-11.01, 3.22, 27.34], [-12.76, 1.47, 24.39], [-9.45, 2.13, 23.74], [-11.23, 0.46, 22.36], [-14.19, 0.5, 22.37], [-11.2, 2.69, 20.69], [-12.66, -0.77, 20.45]], "relaxed_positions_A": [[-2.07, -0.58, 6.94], [-10.14, 3.17, 7.31], [-7.59, 5.22, 7.58], [-4.77, -0.08, 7.66], [-7.55, 1.97, 8.01], [-3.39, -2.4, 8.13], [-6.2, 3.88, 9.52], [-2.02, -0.57, 9.74], [-10.09, 1.55, 10.05], [-8.85, 4.38, 10.18], [-4.78, -1.71, 10.5], [-7.44, 2.04, 10.78], [-8.7, 0.18, 12.04], [-6.06, 3.92, 12.28], [-8.84, 6.02, 12.6], [-6.06, 0.67, 12.76], [-8.83, 2.76, 13.08], [-4.67, -1.68, 13.31], [-7.46, 4.64, 14.57], [-8.61, 0.22, 14.85], [-6.08, 2.3, 15.17], [-10.1, 5.1, 15.29], [-7.56, 7.21, 15.61], [-8.72, 2.78, 15.88], [-9.99, 0.94, 17.2], [-7.33, 4.68, 17.29], [-3.3, -1.42, 17.63], [-7.36, 1.46, 17.94], [-10.13, 3.52, 18.13], [-7.51, 7.24, 18.43], [-12.66, -0.58, 6.94], [-4.85, 3.17, 7.31], [-11.35, -2.96, 7.58], [-15.36, -0.08, 7.66], [-2.26, 1.97, 8.01], [-4.91, 5.79, 8.13], [-9.97, -4.3, 9.52], [-12.6, -0.57, 9.74], [-4.8, 1.55, 10.05], [-12.62, -3.8, 10.18], [-6.3, 6.47, 10.5], [-2.15, 2.04, 10.78], [-3.41, 0.18, 12.04], [-9.83, -4.26, 12.28], [-12.61, -2.17, 12.6], [-0.76, 0.67, 12.76], [-3.54, 2.76, 13.08], [-6.19, 6.5, 13.31], [-11.22, -3.54, 14.58], [-3.27, 0.2, 14.8], [-9.82, -5.88, 15.18], [-4.81, 5.11, 15.31], [-11.36, -0.95, 15.54], [-3.41, 2.77, 15.83], [-4.67, 0.88, 17.06], [-11.18, -3.53, 17.33], [-13.86, -1.46, 17.68], [-2.05, 1.46, 17.87], [-4.78, 3.43, 18.11], [-11.23, -0.94, 18.17], [-7.36, -0.58, 6.94], [-8.61, -5.02, 7.31], [-6.06, -2.96, 7.58], [-10.07, -0.08, 7.66], [-12.85, 1.97, 8.01], [-8.68, -2.4, 8.13], [-11.49, 3.88, 9.52], [-7.31, -0.57, 9.74], [-8.57, -6.64, 10.05], [-7.32, -3.8, 10.18], [-10.07, -1.71, 10.5], [-12.74, 2.04, 10.78], [-14.0, 0.18, 12.04], [-11.36, 3.92, 12.28], [-7.31, -2.17, 12.6], [-11.35, 0.67, 12.76], [-7.3, -5.43, 13.08], [-9.96, -1.68, 13.31], [-5.94, -3.55, 14.59], [-13.89, 0.22, 14.82], [-11.36, 2.31, 15.2], [-8.58, -3.02, 15.37], [-6.08, -0.95, 15.52], [-7.17, -5.41, 15.85], [-8.45, -7.32, 17.17], [-5.89, -3.47, 17.35], [-8.62, -1.38, 17.97], [-12.64, 1.56, 17.98], [-8.6, -4.69, 17.99], [-5.94, -0.91, 18.15], [-0.91, 0.26, 31.55], [-4.29, -0.41, 31.02], [-2.52, 1.24, 29.59], [-4.29, -2.7, 29.39], [-2.52, -1.07, 27.99], [-1.38, 2.37, 27.43], [-4.0, 0.18, 24.43], [-9.62, -7.33, 23.93], [-2.42, -0.73, 22.5], [-5.19, -0.82, 22.18], [-2.25, 1.49, 20.85], [-3.45, -1.96, 20.41], [-5.44, -3.83, 31.55], [-8.82, -4.5, 31.02], [-7.05, -2.86, 29.59], [-8.82, -6.8, 29.39], [-7.05, -5.16, 27.99], [-5.91, -1.73, 27.43], [-8.3, -3.88, 24.3], [-4.92, -3.23, 23.64], [-6.75, -4.93, 22.39], [-9.51, -5.08, 22.21], [-6.73, -2.68, 20.55], [-7.82, -6.1, 20.29], [-3.18, 2.99, 31.55], [-6.57, 2.32, 31.02], [-4.79, 3.96, 29.59], [-6.56, 0.03, 29.39], [-4.79, 1.66, 27.99], [-3.65, 5.09, 27.43], [-6.15, 2.85, 24.38], [-11.73, -4.67, 23.87], [-4.51, 1.93, 22.44], [-7.31, 1.78, 22.18], [-4.48, 4.24, 20.87], [-5.65, 0.93, 20.25], [-7.71, -1.1, 31.55], [-11.1, -1.77, 31.02], [-9.32, -0.13, 29.59], [-11.1, -4.07, 29.39], [-9.32, -2.43, 27.99], [-8.18, 1.0, 27.43], [-10.59, -1.27, 24.33], [-7.32, -0.52, 23.81], [-9.0, -2.17, 22.28], [-11.67, -2.5, 22.23], [-9.04, 0.1, 20.72], [-10.21, -3.38, 20.14], [-5.45, 5.72, 31.55], [-8.84, 5.05, 31.02], [-7.07, 6.69, 29.59], [-8.84, 2.75, 29.39], [-7.06, 4.39, 27.99], [-5.92, 7.82, 27.43], [-8.38, 5.56, 24.27], [-13.98, -1.92, 23.76], [-6.7, 4.5, 22.37], [-9.46, 4.3, 22.16], [-6.94, 6.99, 21.1], [-7.82, 3.63, 20.02], [-9.98, 1.63, 31.55], [-13.37, 0.96, 31.02], [-11.6, 2.6, 29.59], [-13.37, -1.34, 29.39], [-11.59, 0.29, 27.99], [-10.45, 3.73, 27.43], [-12.85, 1.54, 24.37], [-9.57, 2.09, 23.75], [-11.32, 0.42, 22.36], [-14.28, 0.53, 22.36], [-11.35, 2.71, 20.73], [-12.74, -0.7, 20.4]], "largest_force_eV_per_A": 0.075}, "notes_on_the_results": {"warnings": ["MoTe₂ has few states at its Fermi level, which its faces, strain or doping can therefore move, and it's calculated without spin–orbit coupling."]}, "run_times": ["structure search with the learned potential PET-MAD and D3 (162 atoms): 366 s on 16 vCPUs (AMD EPYC).", "r²SCAN+rVV10 relaxation of a slab in our DFT code, 5 runs (72 to 162 atoms): 177 to 1,925 s each on 16 vCPUs (Intel Xeon).", "r²SCAN+rVV10 single point of a slab in our DFT code, 2 runs (162 atoms): 933 to 1,284 s each on 60 vCPUs (Intel Xeon).", "r²SCAN+rVV10 single point of a slab in our DFT code, 3 runs (72 to 90 atoms): 189 to 592 s each on 16 vCPUs (Intel Xeon)."]}